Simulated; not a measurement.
{"formula": "Cu2SnS3", "space_group": "Cc", "property": "electron–phonon coupling and superconductivity", "method": {"name": "An attempt at harmonic phonons and their coupling to the electrons by linear response in PBEsol, with spin–orbit coupling", "program": "dft", "known_error": "In our tests on 11 heavy superconductors it gave 0.4 to 3.4 times the measured transition temperatures, and typically 0.8 times."}, "notes": ["The second relaxation has no spin–orbit coupling.", "It's in PBEsol since we don't run r²SCAN's linear response with spin–orbit coupling.", "The remaining notes are on the crystal's structure and ground state.", "r²SCAN puts Cu's and Ag's filled d levels too high, so such a compound's gap is typically 0.6 to 1.1 eV too narrow, and can close."], "structure": {"cell": {"a": 6.642, "b": 11.502, "c": 6.665, "beta": 109.64}, "sites": [["Cu", "4a", 0, 0.0819, 0], ["Cu", "4a", 0.0098, 0.2477, 0.4995], ["Sn", "4a", 0.0211, 0.4072, 0.0168], ["S", "4a", 0.371, 0.0904, 0.1171], ["S", "4a", 0.3756, 0.2606, 0.6352], ["S", "4a", 0.4062, 0.4155, 0.1353]], "relaxed_in": "r²SCAN", "starting_structure": "a measured one from the Crystallography Open Database"}, "values": {"electron_phonon_coupling_lambda": null, "superconducting_temperature_K": null}, "ground_state": {"method": "r²SCAN", "program": "dft", "energy_above_hull_meV_per_atom": 19, "magnetic_order": "none"}, "notes_on_the_results": {"notes": ["No value is given. Its phonons are real at the calculated wavevectors but come out imaginary between them, as they do in a crystal that is nearly unstable, or on a mesh that is too coarse. One such is 0.4i meV, at q = (0.04, 0.12, −0.06) in the reciprocal axes of the cell that is given, which may be a real instability or the interpolation's fault. There were 2 runs, in which the phonons' mesh, the k-points and the Fermi surface's mesh stood for supercells of the following widths. At 11, 34 and 91 Å, some phonons came out imaginary between the calculated wavevectors. At 13, 40 and 105 Å, the run lacked the memory. For the linear response, the crystal was first relaxed again in PBEsol, where its volume is 2.3% smaller."]}, "run_times": {"this_property": ["PBEsol single point (12 atoms, 36 k-points): 12 s on 4 vCPUs (Intel Xeon).", "PBEsol single point (12 atoms, 448 k-points): 17 s on 16 vCPUs (AMD EPYC).", "PBEsol relaxation (12 atoms, 180 k-points, 6 steps): 15 s on 16 vCPUs (AMD EPYC).", "PBEsol+SOC DFPT electron–phonon coupling with its ground state, Boltzmann resistivity and Eliashberg equations, stopped early after an imaginary phonon (12 atoms, 162 k-points, 6-point q-mesh): 14 h on 60 vCPUs (Intel Xeon).", "PBEsol+SOC DFPT electron–phonon coupling with its ground state, Boltzmann resistivity and Eliashberg equations, out of memory (12 atoms, 216 k-points, 8-point q-mesh): 60 min on 60 vCPUs (Intel Xeon).", "PBEsol+SOC DFPT electron–phonon coupling with its ground state, Boltzmann resistivity and Eliashberg equations, out of memory (12 atoms, 216 k-points, 8-point q-mesh): 16 h on 60 vCPUs (Intel Xeon).", "Together these used 1856 vCPU-hours."]}}